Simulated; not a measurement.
{"formula": "TlSbS2", "space_group": "P-1", "property": "electric field gradients and quadrupole couplings", "method": {"name": "r²SCAN+rVV10", "program": "dft", "known_error": "In our tests on 74 crystals, 83 quadrupole couplings of various elements lay typically 10% from the measured ones, and within 25% four times in five, though small ones can be far off."}, "notes": ["The gradients are for atoms at rest. Vzz is the tensor's principal value of largest size. A coupling is the size of eQVzz/h, for the isotope's tabulated quadrupole moment Q (Stone, IAEA, INDC(NDS)-0833, 2021). A site's number counts its element's sites in the structure's order.", "Spin–orbit coupling is left out, which can move the gradients at and beside Tl and Sb. In our tests it moved some heavy elements' by next to nothing, and Bi's in Bi₂Se₃ by over half.", "We haven't compared a gradient at Tl1 and Tl2 with measurement, so the known error doesn't cover it.", "The remaining notes are on the crystal's structure and ground state.", "The gap in r²SCAN+rVV10 is typically 20 to 30% too narrow, by our tests."], "caution": "Some of these results are doubtful; see the notes after them.", "values": {"sites": {"Tl1": {"Vzz_1e21_V_per_m2": 7.06, "asymmetry": 0.19}, "Tl2": {"Vzz_1e21_V_per_m2": 8.75, "asymmetry": 0.15}, "Sb1": {"Vzz_1e21_V_per_m2": -26.4, "asymmetry": 0.49, "Vzz_axis": "at 43° to its shortest bond (to S)", "isotope": "121Sb", "quadrupole_coupling_size_MHz": 347, "highest_NQR_line_MHz": 99.6}, "Sb2": {"Vzz_1e21_V_per_m2": -25.0, "asymmetry": 0.56, "Vzz_axis": "at 44° to its shortest bond (to S)", "isotope": "121Sb", "quadrupole_coupling_size_MHz": 328, "highest_NQR_line_MHz": 93.4}, "S1": {"Vzz_1e21_V_per_m2": 10.9, "asymmetry": 0.42, "isotope": "33S", "quadrupole_coupling_size_MHz": 18.2, "highest_NQR_line_MHz": 9.38}, "S2": {"Vzz_1e21_V_per_m2": -11.0, "asymmetry": 0.69, "isotope": "33S", "quadrupole_coupling_size_MHz": 18.4, "highest_NQR_line_MHz": 9.9}, "S3": {"Vzz_1e21_V_per_m2": 9.56, "asymmetry": 0.83, "isotope": "33S", "quadrupole_coupling_size_MHz": 16.0, "highest_NQR_line_MHz": 8.89}, "S4": {"Vzz_1e21_V_per_m2": -9.37, "asymmetry": 0.99, "isotope": "33S", "quadrupole_coupling_size_MHz": 15.7, "highest_NQR_line_MHz": 9.04}}}, "structure": {"cell": {"a": 6.148, "b": 6.319, "c": 11.78, "alpha": 101.37, "beta": 97.6, "gamma": 104.03}, "sites": [["Tl", "2i", 0.0606, 0.3087, 0.1613], ["Tl", "2i", 0.3987, 0.7169, 0.5841], ["Sb", "2i", 0.095, 0.2168, 0.6556], ["Sb", "2i", 0.468, 0.7854, 0.0939], ["S", "2i", 0.0877, 0.1824, 0.4058], ["S", "2i", 0.1271, 0.2134, 0.8803], ["S", "2i", 0.4863, 0.8125, 0.8613], ["S", "2i", 0.499, 0.7795, 0.3251]], "relaxed_in": "r²SCAN+rVV10", "starting_structure": "a measured one from the Crystallography Open Database"}, "ground_state": {"method": "r²SCAN+rVV10", "program": "dft", "energy_above_hull_meV_per_atom": 0, "magnetic_order": "none"}, "notes_on_the_results": {"notes": ["By Löwdin's projections, Sb1's p orbital along the axis of Vzz holds 0.97 electrons, and the two across it 0.74 each on average; Sb2's p orbital along the axis of Vzz holds 0.96 electrons, and the two across it 0.74 each on average. These counts move charge from anions to cations, so they compare only between sites with like neighbours, and to about 0.03 electron. In our tests such counts followed large changes of a gradient, but not always those of about 10%.", "Where the asymmetry is near 1, Vzz's sign and axis say little."]}, "run_times": {"this_property": ["r²SCAN+rVV10 single point with electric field gradients (16 atoms, 108 k-points): 14 s on 16 vCPUs (AMD EPYC).", "r²SCAN+rVV10 single point (16 atoms, 108 k-points): 24 s on 16 vCPUs (AMD EPYC).", "Together these used 10 vCPU-minutes."]}}